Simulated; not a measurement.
{"formula": "LiTa3O8", "space_group": "C2/c", "property": "point defect", "of": {"defect": "Ti on Ta's site", "site": ["Ta", "8f", 0.2406, 0.0868, 0.7463]}, "method": {"name": "HSE06 supercell at one k-point, with the atoms held where r²SCAN left them after a search in PBEsol, and corrected for its size", "program": "VASP 6.6.1, with our DFT code for the band gap and the permittivities, and pydefect 0.10.1 for the correction"}, "notes": ["The remaining notes are on the crystal's structure and ground state.", "In a wide-gap oxide of Ti, V, Nb, Ta, Mo or W, the gap in r²SCAN is typically 0 to 15% below the measured edge of absorption, by our tests."], "caution": "Some of these results are doubtful; see the notes after them.", "structure": {"cell": {"a": 9.429, "b": 11.566, "c": 5.045, "beta": 90.94}, "sites": [["Li", "4e", 0, 0.1572, 0.25], ["Ta", "4e", 0, 0.6692, 0.25], ["Ta", "8f", 0.2406, 0.0868, 0.7463], ["O", "8f", 0.1166, 0.3219, 0.0754], ["O", "8f", 0.1167, 0.1969, 0.6048], ["O", "8f", 0.1325, 0.4365, 0.5817], ["O", "8f", 0.1461, 0.0491, 0.064]], "relaxed_in": "r²SCAN", "starting_structure": "a measured one from the Crystallography Open Database"}, "values": {"stable_charges": null, "transition_levels": null}, "ground_state": {"method": "r²SCAN", "program": "our DFT code", "energy_above_hull_meV_per_atom": 0, "magnetic_order": "none"}, "notes_on_the_results": {"notes": ["Charges from +3 to −2 were calculated, in a supercell of 96 atoms whose images lie 10.1 Å apart. There, at one mean-value k-point, away from Γ, VASP relaxed 19 defect structures with PBEsol, and then, with r²SCAN, the best at each charge that the defect held. A relaxation stops, often at its first step in the second functional, once it is predicted to gain under 4 meV more in the first or 8 meV in the second, and that gain is counted. One that runs out of steps may have up to 50 meV left. The size correction (after Kumagai and Oba) uses a static permittivity of 24 to 30 by axis. Of two sites it is on the one that is lowest at a charge of −1, by 0.11 eV in PBEsol. Its other charges were started only there, and on another site its levels may differ.", "VASP then ran HSE06 on six of the defect's structures and on the perfect cell, with the atoms held. Those are the states that were stable in r²SCAN or might become so, with any other spin that lay lowest in PBEsol but that neither of the two could hold, and the hybrid hasn't tested any other charge. The valence-band top is the perfect cell's highest level, moved by r²SCAN's step from its k-point to the true top, and the gap of 4.9 eV is HSE06's by our DFT code. These values leave out spin–orbit coupling, which narrows the ground state's gap by 0.03 eV.", "Its levels in HSE06 aren't settled, since not every run finished soundly.", "Counting from the valence-band top, the study from r²SCAN's energies, in the same gap, has (+3/+2) at 0.01 eV; (+2/−1) at 1.02 eV; (−1/−2) at 4.67 eV. Not all of that study's levels are settled.", "These further numbers aren't settled. By HSE06's own states, at +2, +1, 0, −1 and −2, (+2/−1) lies 1.16 eV above the valence-band top, and (−1/−2) lies 0.31 eV below the conduction-band bottom.", "The remaining notes are on the crystal's structure and ground state.", "The crystal's relaxation moved far from the starting structure."], "on_the_method": {"known_error": "Only two deep acceptors' levels were checked, which were 0.06 and 0.13 eV deeper than measured."}}, "run_times": {"this_property": ["Our DFT code, r²SCAN single point (24 atoms, 36 k-points): 11 s on 4 vCPUs (AMD EPYC).", "Our DFT code, HSE06 single point with band energies (24 atoms, 24 k-points, bands at 3 k-points): 90 s on 16 vCPUs (AMD EPYC).", "Our DFT code, r²SCAN single point with band energies (24 atoms, 90 k-points, bands at 4 k-points): 9 s on 16 vCPUs (AMD EPYC).", "Our DFT code, r²SCAN DFPT Γ-point phonons, permittivity and Born charges with their ground state (24 atoms, 36 k-points, further k-points of its own for the field's response): 46 s on 16 vCPUs (AMD EPYC).", "pydefect, finite-size charge corrections, 25 runs: 2 to 3 s each on 4 vCPUs, summing to 54 s.", "Its runs, timed or not, include those on the perfect crystal, and the semilocal search for the defect's structures."]}}